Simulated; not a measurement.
{"formula": "Cs2Ba3(P2O7)2", "space_group": "P2_12_12_1", "property": "relaxed structure and ground state", "method": {"name": "optB86b-vdW", "program": "VASP 6.6.1", "in_general": "The crystal is relaxed with density functional theory in VASP, a plane-wave PAW code, using optB86b-vdW, a nonlocal van der Waals functional, with spin. DFT starts from a learned potential's guess (PET-MAD or PET-OMat) where that lies near the starting structure, and from the starting structure too where the guess goes far. A few collinear magnetic orders are tried wherever a moment survives, and the relaxation keeps the starting symmetry unless such an order lowers it. All this is at 0 K, for perfectly ordered crystals, without zero-point energy, spin–orbit coupling or a Hubbard U. VASP gives the energies, forces and stresses, and our own optimiser moves the atoms and the cell, with the stress corrected for the finite cutoff."}, "structure": {"cell": {"a": 9.004, "b": 9.554, "c": 18.757}, "sites": [["Cs", "4a", 0.0826, 0.1931, 0.1272], ["Cs", "4a", 0.2292, 0.6666, 0.8294], ["Ba", "4a", 0.0612, 0.0289, 0.5088], ["Ba", "4a", 0.0851, 0.1423, 0.8854], ["Ba", "4a", 0.2513, 0.6655, 0.1635], ["P", "4a", 0.0241, 0.8732, 0.0111], ["P", "4a", 0.105, 0.9549, 0.7133], ["P", "4a", 0.1183, 0.955, 0.2952], ["P", "4a", 0.2133, 0.5928, 0.4932], ["O", "4a", 0.006, 0.4808, 0.7256], ["O", "4a", 0.0253, 0.3099, 0.5602], ["O", "4a", 0.0386, 0.485, 0.2311], ["O", "4a", 0.0497, 0.7614, 0.068], ["O", "4a", 0.0896, 0.8109, 0.6795], ["O", "4a", 0.113, 0.0748, 0.6591], ["O", "4a", 0.1124, 0.7197, 0.5041], ["O", "4a", 0.1159, 0.4647, 0.4571], ["O", "4a", 0.1447, 0.9955, 0.3736], ["O", "4a", 0.1497, 0.9802, 0.0033], ["O", "4a", 0.1681, 0.3873, 0.9354], ["O", "4a", 0.1784, 0.8068, 0.2813], ["O", "4a", 0.221, 0.4632, 0.0629], ["O", "4a", 0.2277, 0.0605, 0.2498]], "relaxed_in": "optB86b-vdW", "starting_structure": "a measured one from the Crystallography Open Database", "before_relaxation": {"space_group": "P2_12_12_1", "cell": {"a": 9.017, "b": 9.606, "c": 18.689}, "sites": [["Cs", "4a", 0.0827, 0.1917, 0.1283], ["Cs", "4a", 0.2325, 0.6683, 0.8304], ["Ba", "4a", 0.0671, 0.0263, 0.5092], ["Ba", "4a", 0.0837, 0.147, 0.8845], ["Ba", "4a", 0.2485, 0.6662, 0.163], ["P", "4a", 0.0193, 0.8733, 0.0101], ["P", "4a", 0.1033, 0.9589, 0.7141], ["P", "4a", 0.1192, 0.9559, 0.2944], ["P", "4a", 0.2122, 0.5924, 0.4945], ["O", "4a", 0.0076, 0.4829, 0.7265], ["O", "4a", 0.0327, 0.3072, 0.5587], ["O", "4a", 0.0329, 0.4915, 0.2318], ["O", "4a", 0.0467, 0.7639, 0.0676], ["O", "4a", 0.0872, 0.817, 0.68], ["O", "4a", 0.1141, 0.0754, 0.6603], ["O", "4a", 0.1149, 0.7193, 0.5041], ["O", "4a", 0.1158, 0.4661, 0.4591], ["O", "4a", 0.1437, 0.9924, 0.3729], ["O", "4a", 0.1456, 0.9754, 0.0007], ["O", "4a", 0.1679, 0.3882, 0.9384], ["O", "4a", 0.1747, 0.8087, 0.2803], ["O", "4a", 0.225, 0.4612, 0.0643], ["O", "4a", 0.2344, 0.0559, 0.2519]]}}, "values": {"volume_Å3_per_atom": 17.54, "density_g_per_cm3": 4.22, "formation_energy_eV_per_atom": -2.762, "band_gap_eV": 4.94, "least_direct_gap_eV": 4.94, "magnetic_order": "none"}, "measured": ["The calculation began from the structure of COD 7037898 (Li et al., Dalton Transactions, 2016, doi:10.1039/c5dt05026j)."], "notes_on_the_results": {"notes": ["Relaxed Cs₂Ba₃(P₂O₇)₂: space group P2_12_12_1, 92 atoms in the primitive cell, 17.54 Å³ per atom, 4.22 g/cm³", "Neighbours: Cs1 has 11 O at 2.93 to 3.68 Å and 6 P at 3.41 to 3.90 Å [2 more O at 3.80 to 3.99 Å]. Cs2 has 10 O at 3.03 to 3.54 Å [1 more O at 3.82 Å]. Ba1 has 8 O at 2.61 to 2.99 Å. Ba2 has 7 O at 2.56 to 2.93 Å [2 more O at 3.48 to 3.56 Å]. Ba3 has 7 O at 2.67 to 2.87 Å [distorted BaO₇ pentagonal bipyramid]. P1, P2 and P4 have 4 O at 1.52 to 1.66 Å. P3 has 4 O (1 at 1.52, 2 at 1.54 and 1 at 1.65 Å) and 1 Cs at 3.41 Å. O1, O2, O4, O6 and O11 have 1 P at 1.53 to 1.54 Å, 2 Ba at 2.63 to 2.89 Å and 1 Cs at 3.21 to 3.54 Å. O3 has 1 P at 1.52 Å, 1 Ba at 2.87 Å and 3 Cs (1 at 3.14, 1 at 3.43 and 1 at 3.49 Å). O5 has 1 P at 1.52 Å, 1 Ba at 2.56 Å and 2 Cs at 3.11 and 3.37 Å. O7 has 1 P at 1.53 Å, 2 Ba at 2.83 and 2.99 Å and 2 Cs at 3.04 and 3.68 Å. O8 and O14 have 2 P at 1.65 to 1.66 Å (131 to 135° apart) and 2 Cs at 2.93 to 3.23 Å. O9 has 1 P at 1.54 Å, 2 Ba at 2.67 and 2.77 Å and 2 Cs at 3.52 and 3.54 Å. O10, O12 and O13 have 1 P at 1.53 to 1.54 Å, 2 Ba at 2.61 to 2.94 Å and 1 Cs at 3.11 to 3.15 Å. The shortest Ba–P distance is 3.30 Å.", "Formation energy: −2.762 eV per atom, from bcc Cs (space group Im-3m), bcc Ba (space group Im-3m), black P (space group Cmce; measured enthalpies usually start from red P or else from white P, which lies higher) and O₂ molecules.", "Magnetism: no moments survive from a start with parallel spins.", "Band gap (optB86b-vdW): 4.94 eV, direct, at Γ."]}, "run_times": {"this_calculation": ["The learned potential PET-MAD, first guess at the structure, which DFT may not use (92 atoms): 31 s on 4 vCPUs (AMD EPYC).", "VASP, optB86b-vdW single point, 2 runs (92 atoms): 26 min (4 k-points, spin-polarised, light settings) and 30 min (18 k-points) on 32 vCPUs (AMD EPYC).", "The learned potential PET-OMat, finite-difference Hessian to precondition DFT's relaxation (92 atoms): 37 s on 4 vCPUs (AMD EPYC).", "VASP, optB86b-vdW relaxation (92 atoms, 4 k-points, 5 steps): 63 min on 32 vCPUs (AMD EPYC).", "VASP, optB86b-vdW single point with band energies (92 atoms, 8 k-points, bands at 32 k-points): 1.8 h on 32 vCPUs (AMD EPYC).", "Together these used 120 vCPU-hours."]}}